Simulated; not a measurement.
{"formula": "LaGaTe2", "space_group": "P2_1/m", "property": "point defect", "of": {"defect": "I on Te's site", "site": ["Te", "2e", 0.7043, 0.25, 0.4207]}, "method": {"name": "DD-RSH-CAM supercell at one k-point, with the atoms held where r²SCAN+rVV10 left them after a search in PBEsol, and corrected for its size", "program": "VASP 6.6.1, with our DFT code for the band gap and the permittivities, and pydefect 0.10.1 for the correction", "known_error": "Seventeen donors' levels were 0.19 eV from measured ones on average, but the six deeper than 0.1 eV were 0.4 off and the worst 1.7."}, "notes": ["Charges from +1 to −1 were calculated, in a supercell of 48 atoms whose images lie 11.0 Å apart. There, at one mean-value k-point, away from Γ, VASP relaxed eleven defect structures with PBEsol, and then, with r²SCAN+rVV10, the best at each charge that the defect held. A relaxation stops, often at its first step in the second functional, once it is predicted to gain under 4 meV more in the first or 8 meV in the second, and that gain is counted. One that runs out of steps may have up to 50 meV left. The size correction (after Kumagai and Oba) uses a static permittivity of 20 to 39 by axis. Of two sites it is on the one that is lowest at a charge of +1, by 0.20 eV in PBEsol. Its other charges were started only there, and on another site its levels may differ.", "Only the nearest neighbours are listed, so longer bonds may be left out.", "A shallow level's depth isn't the hybrid's own, since the model takes its mass and permittivity from the study in r²SCAN.", "The remaining notes are on the crystal's structure and ground state.", "The gap in r²SCAN+rVV10 is typically 20 to 30% too narrow, by our tests."], "caution": "Some of these results are doubtful; see the notes after them.", "values": {"host_band_gap_eV": 1.37, "stable_charges": [1, 0], "transition_levels": [{"charges": "+1/0", "above_valence_band_eV": 1.37, "below_conduction_band_eV": 0.0, "kind": "shallow donor"}]}, "structure": {"cell": {"a": 6.293, "b": 4.503, "c": 8.839, "beta": 110.32}, "sites": [["La", "2e", 0.1359, 0.25, 0.2919], ["Ga", "2e", 0.2663, 0.25, 0.8125], ["Te", "2e", 0.7043, 0.25, 0.4207], ["Te", "2e", 0.7241, 0.25, 0.9306]], "relaxed_in": "r²SCAN+rVV10", "starting_structure": "a calculated one from the Alexandria database"}, "ground_state": {"method": "r²SCAN+rVV10", "program": "our DFT code", "energy_above_hull_meV_per_atom": 23, "magnetic_order": "none"}, "notes_on_the_results": {"notes": ["VASP then ran DD-RSH-CAM on two of the defect's structures and on the perfect cell, with the atoms held. Those are the states that were stable in r²SCAN or might become so, and the hybrid hasn't tested any other charge. The valence-band top is the perfect cell's highest level, moved by r²SCAN's step from its k-point to the true top, and the gap of 1.4 eV is DD-RSH-CAM's by our DFT code. These values leave out spin–orbit coupling, which narrows the ground state's gap by 0.06 eV. DD-RSH-CAM's share of exact exchange falls from 100% at short range to 7% at long range, which is the inverse of the crystal's electronic permittivity, and is half way between at 0.4 Å.", "As the Fermi level rises through the gap, the defect's charge goes from +1 to 0. (+1/0) is shallow: no deeper state of its electron was found, and a hydrogen-like model with a calculated band mass of 0.32 free-electron masses binds it by under 0.01 eV. No negative state was found to be stable in the gap.", "Counting from the valence-band top, the study from r²SCAN+rVV10's energies, in HSE06's gap of 1.5 eV, has (+1/0) shallow, under 0.01 eV from the conduction-band bottom by a hydrogen-like model.", "At a charge of +1, it has 4 La at 3.30 to 3.42 Å, 3 Ga at 3.30 to 3.95 Å and 1 Te at 4.03 Å, where Te had 3 Ga at 3.10 to 4.00 Å, 4 La at 3.28 to 3.36 Å and 1 Te at 4.02 Å.", "In DD-RSH-CAM some of the charge is in a band at a charge of 0, so that state is left out.", "Much of the conduction-band bottom lies on La, whose 4f levels r²SCAN+rVV10 misplaces, so the defect's levels are less sure than usual. At a charge of −1 the extra electrons spread widely from each of the search's usual starting structures that settled in PBEsol, whose conduction band lies too low. So four distorted starting structures were relaxed again at a k-point where that band lies 0.23 eV higher. None gave a settled structure with those electrons localised in the gap. A DX centre isn't ruled out.", "These further numbers aren't settled. A state at a charge of 0 isn't counted, since some of the charge is in a band. If it is counted, then by DD-RSH-CAM's own states, at +1 and 0, (+1/0) lies 0.12 eV inside the conduction band. The energy of so spread an electron depends on the cell. At its one k-point, the perfect crystal's lowest empty level lies 0.34 eV above the conduction-band bottom, and the electron gains up to 0.12 eV by exchange with itself."]}, "run_times": {"this_property": ["Our DFT code, r²SCAN DFPT permittivity and Born charges with their ground state (8 atoms, 96 k-points, 288-point k-mesh for the density and further k-points of its own for the field's response): 7.1 min on 4 vCPUs (Intel Xeon 6975P-C).", "Our DFT code, RPA@r²SCAN dielectric matrix at one q-point with its ground state (8 atoms, 2 k-points, 980 empty bands, 150 eV screening cutoff): 11 s on 16 vCPUs (AMD EPYC).", "Our DFT code, DD-RSH-CAM single point (8 atoms, 72 k-points): 78 s on 16 vCPUs (AMD EPYC).", "Our DFT code, DD-RSH-CAM's screened stand-in single point with band energies (8 atoms, 72 k-points, bands at 6 k-points): 7.8 min on 16 vCPUs (Intel Xeon).", "Our DFT code, r²SCAN single point, 2 runs (8 atoms): 6 s (36 k-points) and 18 s (160 k-points) on 4 vCPUs (Intel Xeon).", "Our DFT code, r²SCAN single point with band energies, 4 runs (8 atoms, 36 k-points): from 8 s (bands at 20 k-points) to 18 s (bands at 110 k-points) on 4 vCPUs, summing to 52 s.", "Our DFT code, r²SCAN single point with band energies (8 atoms, 36 k-points, bands at 46 k-points): 5 s on 16 vCPUs (AMD EPYC).", "Our DFT code, HSE06 single point with band energies (8 atoms, 72 k-points, bands at 6 k-points): 4.0 min on 16 vCPUs (Intel Xeon).", "Our DFT code, r²SCAN single point with band energies (8 atoms, 96 k-points, bands at 4 k-points): 7 s on 4 vCPUs (AMD EPYC 9R45).", "Our DFT code, r²SCAN DFPT Γ-point phonons, permittivity and Born charges with their ground state (8 atoms, 96 k-points, 288-point k-mesh for the density and further k-points of its own for the field's response): 99 s on 16 vCPUs (AMD EPYC).", "pydefect, finite-size charge corrections, 11 runs: 2 to 4 s each on 4 vCPUs, summing to 30 s.", "Its runs, timed or not, include those on the perfect crystal, and the semilocal search for the defect's structures."]}}